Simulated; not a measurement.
{"formula": "Li4Hg", "space_group": "I4/m", "property": "optical response and colour of a metal", "method": {"name": "r²SCAN", "program": "dft", "known_error": "In our tests on 21 metals, its reflectance near 633 nm missed the measured one by 4 percentage points in the median, but by 19 to 28 in copper, TiN and AuAl₂, and in an earlier test by 38 in VN."}, "notes": ["The spectrum is that of independent particles, without local fields or spin–orbit coupling. The free electrons' damping isn't calculated, but taken as 0.1 eV. The transitions between bands are smeared by 0.1 eV, and their lifetimes, which would smooth peaks and dips, are left out.", "A reflectance is a flat surface's at normal incidence, and the colour is that of its mirror reflection in daylight. They and ε are means over polarisations. The film is free-standing and has that mean ε, and the sunlight is AM1.5G. The sphere is far smaller than the wavelength, and a value for a range is a mean over photon energy. The dip is the lowest clear local minimum from 390 to 750 nm, and its place is only rough.", "The lowest plasmon is taken as the first energy at which ε₁ rises through zero with an ε₂ under 2, or under 5 if that zero is sharp. The strongest peak of energy loss can lie far higher."], "structure": {"cell": {"a": 6.42, "c": 4.286}, "sites": [["Li", "8h", 0.2097, 0.3936, 0], ["Hg", "2a", 0, 0, 0]], "relaxed_in": "r²SCAN", "starting_structure": "a calculated one from the Alexandria database"}, "values": {"unscreened_plasma_energy_of_free_electrons_eV": 6.17, "least_unscreened_plasma_energy_over_polarisations_eV": 6.05, "polarisation_of_plasmon_and_onset": "none, as they are those of the mean ε", "lowest_plasmon_eV": 7.28, "interband_onset_eV": null, "reflectance_percent": {"450 nm": 64, "550 nm": 82, "633 nm": 84, "650 nm": 84}, "permittivity_at_633_nm": {"ε1": -14, "ε2": 5.0}, "dip_in_reflectance": {"wavelength_nm": 410, "reflectance_percent": 50}, "interband_ε2": {"0.5 eV": 17, "0.75 eV": 48, "1 eV": 27, "1.25 eV": 18, "1.5 eV": 10, "2 eV": 4.3, "3 eV": 3.9, "5 eV": 1.6}, "plasmonic_quality_−ε1/ε2_at_633_nm": 2.7, "colour_CIELAB": {"L*": 92, "a*": -3, "b*": 13, "C*": 14}, "sunlight_absorbed_by_an_opaque_piece_percent": 20, "daylight_through_a_10_nm_film_percent": 54, "width_of_hyperbolic_range_eV": 0.0, "absorption_of_a_small_sphere_in_water_um2_per_um3": {"400 to 700 nm": 44, "700 to 1350 nm": 2.7}, "mean_interband_ε2_from_800_to_2500_nm": 26}, "ground_state": {"method": "r²SCAN", "program": "dft", "energy_above_hull_meV_per_atom": 0, "magnetic_order": "none"}, "notes_on_the_results": {"notes": ["The free electrons' plasma energy is 6.17 eV (6.1 across c and 6.4 along c). With the transitions between bands, the lowest plasmon lies at 7.28 eV, where the mean ε₁ rises through zero and ε₂, with the free electrons' part, is 1.1. By axis, the lowest plasmons are: 7.29 eV across c and 7.24 eV along c.", "Up to 8 eV, the mean ε₂ of the transitions between bands has local peaks of 50 at 0.8 eV and 4.4 at 3.1 eV. It is already over 1 at 0.3 eV, the lowest energy that is looked at, so no onset is given. A clear window, in which it stays under 1 just above the plasmon, is looked for only where the plasmon lies under 5 eV.", "Between 0.5 and 5 eV, a small sphere of it in water absorbs with its most prominent peak at 4.12 eV, where its cross-section for each volume is 197 μm² per μm³ and ε is −2.8 + 1.8i. The sphere's plasmon needs ε₁ near −3.5 and a small ε₂."]}, "run_times": {"this_property": ["r²SCAN single point with independent-particle optics (5 atoms, 640 k-points, 320-point k-mesh for the optics, 45 bands, k·p interpolation between the k-points): 31 s on 4 vCPUs (Intel Xeon)."]}}